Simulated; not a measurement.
{"formula": "YAlSe3", "space_group": "Pm", "property": "dielectric response", "method": {"name": "r²SCAN perturbation theory for the field, and r²SCAN+rVV10 finite displacements for the vibrations, at 0 K", "program": "dft", "known_error": "In our tests against measurements, in r²SCAN, electronic permittivities of main-group and closed-shell compounds were typically 4% too high (65 crystals), and static ones under 20 were 4% off (85, mostly measured at room temperature)."}, "notes": ["The indices and the reflectance, at normal incidence, hold well below the gap and above the vibrations, and the polarisability is by Clausius and Mossotti's relation. A single permittivity is a mean over directions, and the single index and the reflectance follow from the mean electronic permittivity. The principal indices are listed lowest first, and the birefringence is their spread.", "Tensors have x along a and y in the plane of a and b, and a Born tensor is that of the atom at its site's listed position, with a row for each direction of the field. An element's sites are numbered in the structure's order.", "The listed frequencies are harmonic, at Γ and transverse, with each degenerate set given once. Stability away from Γ wasn't calculated.", "The static permittivity is for a cell that keeps its shape, so it leaves out any part from a piezoelectric strain.", "The remaining notes are on the crystal's structure and ground state.", "The gap in r²SCAN+rVV10 is typically 20 to 30% too narrow, by our tests."], "values": {"static_permittivity": 11.4, "electronic_permittivity": 5.5, "ionic_permittivity": 5.9, "refractive_index": 2.35, "principal_refractive_indices": [2.207, 2.358, 2.466], "birefringence": 0.259, "reflectance_below_the_gap": 0.162, "electronic_polarisability_Å3_per_formula_unit": 19.9, "static_permittivity_tensor": [[12.3, 0, -1.09], [0, 11.9, 0], [-1.09, 0, 9.98]], "electronic_permittivity_tensor": [[4.88, 0, 0.08], [0, 6.08, 0], [0.08, 0, 5.55]], "born_charges_e": [{"site": "Y1", "mean": 3.39, "tensor": [[3.06, 0, -0.37], [0, 4.7, 0], [-0.22, 0, 2.42]]}, {"site": "Y2", "mean": 3.47, "tensor": [[1.75, 0, 0.36], [0, 4.2, 0], [0.04, 0, 4.47]]}, {"site": "Al1", "mean": 2.28, "tensor": [[1.2, 0, 0.07], [0, 2.64, 0], [0.44, 0, 3.0]]}, {"site": "Al2", "mean": 2.35, "tensor": [[2.81, 0, 0.47], [0, 2.67, 0], [0.5, 0, 1.57]]}, {"site": "Se1", "mean": -1.63, "tensor": [[-0.81, 0, -0.17], [0, -2.34, 0], [-0.44, 0, -1.74]]}, {"site": "Se2", "mean": -1.86, "tensor": [[-1.6, 0, -0.5], [0, -2.34, 0], [-0.61, 0, -1.65]]}, {"site": "Se3", "mean": -2.45, "tensor": [[-1.16, 0, 0.37], [0, -3.46, 0], [0.61, 0, -2.73]]}, {"site": "Se4", "mean": -1.95, "tensor": [[-2.18, 0, -0.01], [0, -1.58, 0], [0.08, 0, -2.09]]}, {"site": "Se5", "mean": -1.76, "tensor": [[-2.07, 0, -0.08], [0, -2.16, 0], [-0.2, 0, -1.05]]}, {"site": "Se6", "mean": -1.84, "tensor": [[-1.0, 0, -0.16], [0, -2.34, 0], [-0.19, 0, -2.2]]}], "infrared_active_frequencies_cm-1": [33, 50, 61, 68, 85, 92, 94, 110, 117, 129, 140, 143, 151, 163, 170, 172, 183, 195, 197, 209, 226, 311, 317, 349, 366, 387, 419], "permittivity_that_each_adds": [1.75, 0.04, 0.0, 0.1, 0.24, 0.02, 0.01, 0.0, 0.01, 0.01, 0.02, 0.13, 0.18, 0.04, 1.47, 0.13, 0.29, 0.03, 0.24, 0.39, 0.07, 0.24, 0.17, 0.21, 0.03, 0.06, 0.04], "other_optical_frequencies_cm-1": [], "highest_polar_longitudinal_frequency_cm-1": 426}, "structure": {"cell": {"a": 7.256, "b": 3.887, "c": 10.224, "beta": 105.87}, "sites": [["Y", "1a", 0, 0, 0], ["Y", "1a", 0.0009, 0, 0.3758], ["Al", "1b", 0.2121, 0.5, 0.6527], ["Al", "1b", 0.5685, 0.5, 0.0159], ["Se", "1a", 0.3619, 0, 0.5849], ["Se", "1a", 0.6326, 0, 0.1611], ["Se", "1b", 0.127, 0.5, 0.2147], ["Se", "1b", 0.2325, 0.5, 0.8936], ["Se", "1b", 0.7407, 0.5, 0.8547], ["Se", "1b", 0.8812, 0.5, 0.5307]], "relaxed_in": "r²SCAN+rVV10", "starting_structure": "a calculated one from the Alexandria database"}, "ground_state": {"method": "r²SCAN+rVV10", "program": "dft", "energy_above_hull_meV_per_atom": 25, "magnetic_order": "none"}, "notes_on_the_results": {"notes": ["Of the 5.90 that the ions add to the mean permittivity, 1.75 comes from the vibration at 33 cm⁻¹ (kinetic energy 73% Se and 22% Y) and 1.47 from that at 170 cm⁻¹ (56% Y and 44% Se). The polar vibrations' mean frequency, weighted by what each adds and taken over inverse squares, is 58 cm⁻¹.", "The lowest optical vibration's kinetic energy is 73% Se and 22% Y, and the highest one's 82% Al and 17% Se."]}, "run_times": {"this_property": ["r²SCAN+rVV10 finite-difference Γ-point phonons with their ground state (10 atoms, 60 k-points): 9 s on one H100 GPU.", "r²SCAN DFPT permittivity and Born charges with their ground state (10 atoms, 60 k-points, further k-points of its own for the field's response): 5 s on one H100 GPU.", "Together these used 14 s of an H100."]}}